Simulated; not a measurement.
{"formula": "Pb4Ga4GeS12", "space_group": "P-42_1c", "property": "effective masses", "method": {"name": "r²SCAN without spin–orbit coupling or phonons, as the bare bands' conductivity masses, averaged over each edge's carriers at 300 K", "program": "The DFT code and BoltzTraP2 26.3.1"}, "notes": ["A carrier's mass is the harmonic mean over directions.", "The distance to the next band is the least at one k-point, among the states within 0.1 eV of the edge.", "Spin–orbit coupling on its heavy atoms can change the masses markedly.", "Spin–orbit coupling splits a degenerate valence top, and can make the holes' density-of-states mass lighter.", "The remaining notes are on the crystal's structure and ground state.", "The gap in r²SCAN is typically 20 to 30% too narrow, by our tests.", "With spin–orbit coupling a gap in r²SCAN is usually too narrow, so it needn't be nearer the real one than the gap without."], "caution": "Some of these results are doubtful; see the notes after them.", "values": {"electron_mass_mₑ": 1.4, "electron_masses_by_direction_mₑ": {"in the ab plane": 2.6, "along c": 0.7}, "electron_density_of_states_mass_mₑ": 2.2, "effective_density_of_conduction_states_at_300_K_per_cm3": 8.2e+19, "conduction_bottom_at": "A", "distance_to_the_next_conduction_band_eV": 0.0, "hole_mass_mₑ": 7.8, "hole_masses_by_direction_mₑ": {"in the ab plane": 18, "along c": 3.7}, "hole_density_of_states_mass_mₑ": 7.3, "effective_density_of_valence_states_at_300_K_per_cm3": 5e+20, "valence_top_at": "M", "distance_to_the_next_valence_band_eV": 0.0}, "structure": {"cell": {"a": 12.782, "c": 6.21}, "sites": [["Pb", "8e", 0.0079, 0.3166, 0.4057], ["Ga", "8e", 0.148, 0.764, 0.957], ["Ge", "2a", 0, 0, 0], ["S", "8e", 0.019, 0.6406, 0.9652], ["S", "8e", 0.0923, 0.0966, 0.2294], ["S", "8e", 0.1898, 0.7943, 0.3092]], "relaxed_in": "r²SCAN", "starting_structure": "a measured one from the Crystallography Open Database"}, "ground_state": {"method": "r²SCAN", "program": "dft", "energy_above_hull_meV_per_atom": 6, "magnetic_order": "none"}, "notes_on_the_results": {"notes": ["Two bands meet at the conduction bottom, to within 5 meV.", "Two bands meet at the valence top, to within 5 meV.", "With spin–orbit coupling the valence top is at Γ, so the holes' masses may differ from these.", "The remaining notes are on the crystal's structure and ground state.", "The ground state's band edges weren't searched for again with spin–orbit coupling, so its gap with that may be too wide."], "on_the_method": {"known_error": "We have no test on bands as narrow as its holes', whose masses depend strongly on the functional, and whose real carriers often hop as small polarons."}}, "run_times": {"this_property": ["r²SCAN single point with band energies, 6 runs (42 atoms, 12 k-points): from 21 s (bands at 15 k-points) to 6.3 min (bands at 320 k-points) on 16 vCPUs (AMD EPYC), summing to 17 min.", "BoltzTraP2, band interpolation and Boltzmann transport (42 atoms, 16 bands, 243 irreducible k-points): 5 s on 4 vCPUs (Intel Xeon).", "Together these used 4.5 vCPU-hours."]}}